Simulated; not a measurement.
{"formula": "Pb3ZrTi2O9", "space_group": "Pmm2", "property": "point defect", "of": {"defect": "Zr on Ti's site"}, "method": {"name": "HSE06 supercell at one k-point, with the atoms held where r²SCAN left them after a search in PBEsol, and corrected for its size", "program": "VASP 6.6.1, with our DFT code for the band gap and the permittivities, and pydefect 0.10.1 for the correction"}, "notes": ["Charges from +2 to −2 were calculated, in a supercell of 90 atoms whose images lie 9.6 Å apart. There, at one mean-value k-point, away from Γ, VASP relaxed 17 defect structures with PBEsol, and then, with r²SCAN, the best at each charge that the defect held. A relaxation stops, often at its first step in the second functional, once it is predicted to gain under 4 meV more in the first or 8 meV in the second, and that gain is counted. One that runs out of steps may have up to 50 meV left. The size correction (after Kumagai and Oba) uses a static permittivity of 18 to 131 by axis.", "VASP then ran HSE06 on one of the defect's structures and on the perfect cell, with the atoms held. Those are the states that were stable in r²SCAN or might become so, with any other spin that lay lowest in PBEsol but that neither of the two could hold, and the hybrid hasn't tested any other charge. The valence-band top is the perfect cell's highest level, moved by r²SCAN's step from its k-point to the true top, and the gap of 3.4 eV is HSE06's by our DFT code. These values leave out spin–orbit coupling, which narrows the ground state's gap by 0.02 eV.", "Where Zr has a partly filled d or f shell, its levels are less sure, since its structures and spins come from semilocal functionals, and a hybrid too can misplace such a shell.", "An electron that might trap itself beside it wasn't sought. Only the nearest neighbours are listed, so longer bonds may be left out.", "In such a compound of Pb and Ti, HSE06's gap may be too wide as well as too narrow, and the levels' depths err with it.", "The remaining notes are on the crystal's structure and ground state.", "The gap in r²SCAN is typically 20 to 30% too narrow, by our tests."], "caution": "Some of these results are doubtful; see the notes after them.", "structure": {"cell": {"a": 3.965, "b": 11.792, "c": 4.367}, "sites": [["Pb", "1a", 0, 0, 0], ["Pb", "2g", 0, 0.3251, 0.0011], ["Zr", "1d", 0.5, 0.5, 0.5586], ["Ti", "2h", 0.5, 0.1622, 0.5511], ["O", "1b", 0, 0.5, 0.6613], ["O", "1c", 0.5, 0, 0.6529], ["O", "1d", 0.5, 0.5, 0.1114], ["O", "2g", 0, 0.1625, 0.6438], ["O", "2h", 0.5, 0.163, 0.1517], ["O", "2h", 0.5, 0.3231, 0.6486]], "relaxed_in": "r²SCAN", "starting_structure": "a calculated one from the Materials Project"}, "values": {"host_band_gap_eV": 3.39, "stable_charges": [0], "transition_levels": []}, "ground_state": {"method": "r²SCAN", "program": "our DFT code", "energy_above_hull_meV_per_atom": 23, "magnetic_order": "none"}, "notes_on_the_results": {"notes": ["The defect is neutral at every Fermi level, with no level found in the gap. No positive state was found to be stable in the gap. No negative state was found to be stable in the gap.", "Counting from the valence-band top, the study from r²SCAN's energies, in the same gap, has no level in the gap.", "At a charge of 0, it has 5 O at 1.96 to 2.11 Å, where Ti had 5 O at 1.74 to 2.02 Å.", "Another form of this crystal is 2 meV per atom lower, so this one may be unstable to a distortion that this supercell can't hold."], "on_the_method": {"known_error": "This sort of defect wasn't checked systematically, but donors' levels deeper than 0.1 eV were 0.3 eV from measured ones on average, and anion vacancies' 0.5 eV."}}, "run_times": {"this_property": ["Our DFT code, r²SCAN single point (15 atoms, 50 k-points): 11 s on 4 vCPUs (AMD EPYC).", "Our DFT code, HSE06 single point with band energies (15 atoms, 50 k-points, bands at 5 k-points): 1.9 min on 16 vCPUs (AMD EPYC).", "Our DFT code, r²SCAN single point with band energies (15 atoms, 96 k-points, bands at 4 k-points): 15 s on 4 vCPUs (AMD EPYC).", "Our DFT code, r²SCAN DFPT Γ-point phonons, permittivity and Born charges with their ground state (15 atoms, 72 k-points, further k-points of its own for the field's response): 53 s on 16 vCPUs (AMD EPYC).", "Our DFT code, r²SCAN DFPT Γ-point phonons with their ground state (15 atoms, 288 k-points): 2.2 min on 16 vCPUs (AMD EPYC).", "pydefect, finite-size charge corrections, 19 runs: 3 to 14 s each on 4 vCPUs (AMD EPYC), summing to 87 s.", "Its runs, timed or not, include those on the perfect crystal, and the semilocal search for the defect's structures."]}}